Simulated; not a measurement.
{"formula": "Ba3Y2ReO9", "space_group": "P-3m1", "property": "electric field gradients and quadrupole couplings", "method": {"name": "r²SCAN", "program": "dft", "known_error": "In our tests on 74 crystals, none a known magnet or with a U, 83 quadrupole couplings lay typically 10% from the measured ones, but small ones can be far off, and in four salts with nearly degenerate d orbitals Fe's Mössbauer splittings were mostly 1.6 to 3 times too large."}, "notes": ["The gradients are for atoms at rest. Vzz is the tensor's principal value of largest size. A coupling is the size of eQVzz/h, for the isotope's tabulated quadrupole moment Q (Stone, IAEA, INDC(NDS)-0833, 2021). A site's number counts its element's sites in the structure's order. The gradients are calculated with harder PAW data than usual, which can change the gradients at elements other than Re by about a tenth.", "Spin–orbit coupling is left out, which can move the gradients at and beside Re. In our tests it moved some heavy elements' by next to nothing, and Bi's in Bi₂Se₃ by over half.", "The gradients are those of the magnetic state, whose order, uneven filling of the orbitals or slight distortion can give a site a gradient or an asymmetry that the structure's symmetry forbids. Where it makes a site's atoms differ, the largest is given. An NQR line leaves out the hyperfine field of that order, which would split it.", "The remaining notes are on the crystal's structure and ground state.", "Without a U, r²SCAN can turn an insulating oxide or halide with moments into a metal.", "The magnetic orders were compared without spin–orbit coupling, which is strong on Re, and can change which is lowest.", "r²SCAN can give a metal moments that are too large, or that the real one lacks, and can choose the wrong order."], "caution": "Some of these results are doubtful; see the notes after them.", "values": {"sites": {"Ba1": {"Vzz_1e21_V_per_m2": 3.23, "asymmetry": 0.0, "isotope": "137Ba", "quadrupole_coupling_size_MHz": 18.5, "highest_NQR_line_MHz": 9.23}, "Ba2": {"Vzz_1e21_V_per_m2": -4.24, "asymmetry": 0.0, "isotope": "137Ba", "quadrupole_coupling_size_MHz": 24.2, "highest_NQR_line_MHz": 12.1}, "Y": {"Vzz_1e21_V_per_m2": -0.58, "asymmetry": 0.0}, "Re": {"Vzz_1e21_V_per_m2": -20.7, "asymmetry": 0.0, "Vzz_axis": "along c", "isotope": "187Re", "quadrupole_coupling_size_MHz": 971, "highest_NQR_line_MHz": 291}, "O1": {"Vzz_1e21_V_per_m2": -3.62, "asymmetry": 0.03, "isotope": "17O", "quadrupole_coupling_size_MHz": 2.24, "highest_NQR_line_MHz": 0.671}, "O2": {"Vzz_1e21_V_per_m2": -1.83, "asymmetry": 0.81, "isotope": "17O", "quadrupole_coupling_size_MHz": 1.13, "highest_NQR_line_MHz": 0.309}}}, "structure": {"cell": {"a": 6.036, "c": 7.334}, "sites": [["Ba", "1a", 0, 0, 0], ["Ba", "2d", "1/3", "2/3", 0.3153], ["Y", "2d", "1/3", "2/3", 0.8276], ["Re", "1b", 0, 0, 0.5], ["O", "3e", 0.5, 0, 0], ["O", "6i", 0.1519, 0.8481, 0.6474]], "relaxed_in": "r²SCAN", "starting_structure": "a guess, made by putting other elements into another crystal's structure, and relaxing or resizing it with learned potentials"}, "ground_state": {"method": "r²SCAN", "program": "dft", "energy_above_hull_meV_per_atom": 6, "magnetic_order": "ferromagnetic", "kind_of_order_is_decided_in_this_method": false}, "notes_on_the_results": {"notes": ["By Löwdin's projections, Re's d orbitals hold 4.61 electrons, and dxy + dx²−y² − (dxz + dyz)/2 − dz² is −0.34, with z along the axis of Vzz. These counts move charge from anions to cations, so they compare only between sites with like neighbours, and to about 0.03 electron. A positive imbalance makes Vzz more positive, but uneven p orbitals, which aren't counted, often outweigh it.", "At Ba1, Ba2, Y, O1 and O2, a coarser mesh of k-points may change the gradient by up to a quarter, or by 0.04 × 10²¹ V/m² where it is small.", "Where the asymmetry is near 1, Vzz's sign and axis say little.", "The remaining notes are on the crystal's structure and ground state.", "The magnetic order is undecided, since the lowest states are too close to rank with confidence.", "The Re ions lie on a symmetry axis and, by a rough count from the net moment, may have their d level partly filled. Uniform strains that split it led to no clearly lower state, but no run started from a Jahn–Teller distortion that alternates from ion to ion. So r²SCAN could have missed a gap that needs such a distortion, or an order of the orbitals or charges.", "Spin–orbit coupling takes the ground state's density of states at the Fermi level from 0.14 to 0.17 per eV per atom."]}, "run_times": {"this_property": ["r²SCAN single point with electric field gradients, 2 runs (15 atoms, spin-polarised, 800 eV cutoff): 3.7 min (448 k-points) and 4.8 min (972 k-points) on 16 vCPUs (Intel Xeon).", "r²SCAN single point (15 atoms, 486 k-points, spin-polarised): 44 s on 16 vCPUs (Intel Xeon).", "Together these used 2.5 vCPU-hours."]}}